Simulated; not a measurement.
{"formula": "La3CuGeSe7", "space_group": "P6_3", "property": "an insulator's optical gap, which is its quasiparticle gap less the exciton's binding", "method": {"name": "G₀W₀ with the Wannier–Mott model, starting from the crystal as relaxed in r²SCAN+rVV10", "program": "dft", "as_run": ["Optical gap by G₀W₀, with the Wannier–Mott model in place of the Bethe–Salpeter equation, in the DFT code, from r²SCAN's states on its structure from r²SCAN+rVV10. Spin–orbit coupling, phonons and the ions' screening are left out. G₀W₀'s gap includes the effect of the self-energy's off-diagonal terms."], "by_quantity": ["optical gap: G₀W₀ and the Wannier–Mott model, for the lowest exciton, which may be dark or indirect; with the binding by the Wannier–Mott model"], "in_general": "The lowest singlet exciton's binding energy is taken off G₀W₀'s gap from r²SCAN. Spin–orbit coupling, phonons and the ions' screening are left out. The result missed 45 measured optical gaps above 3 eV by 0.4 eV on average, against HSE06's 0.8. It averaged 0.3 eV too low above 5 eV. Those tests extrapolated the basis, where this calculation takes the DFT code's correction for it, and their errors needn't hold where compact d or f levels form a band edge. None of these tests had the self-energy's off-diagonal terms. The DFT code calculates the quasiparticle levels and solves the equation. Our own scripts extrapolate both in k-points, apply the DFT code's correction for the incomplete basis and the effect of its off-diagonal terms, subtract the binding from the gap, and use the Wannier–Mott formula for an exciton that is too wide.", "caveats": ["No parameter was fitted to measurement, but r²SCAN is G₀W₀'s usual start here because it came nearest to measured gaps in tests, which may have included this crystal."]}, "caution": "Some of these results are doubtful; see the notes after them.", "structure": {"cell": {"a": 10.718, "c": 6.154}, "sites": [["La", "6c", 0.1306, 0.3562, 0], ["Cu", "2a", 0, 0, 0.0274], ["Ge", "2b", "1/3", "2/3", 0.4147], ["Se", "2b", "1/3", "2/3", 0.7924], ["Se", "6c", 0.0926, 0.2524, 0.5165], ["Se", "6c", 0.1006, 0.5797, 0.2644]], "relaxed_in": "r²SCAN+rVV10", "starting_structure": "a measured one from the Crystallography Open Database"}, "values": {"optical_gap_by_G₀W₀_and_the_Wannier–Mott_model_in_eV": "2.3 (with the binding by the Wannier–Mott model)", "energy_of_the_lowest_direct_exciton_by_G₀W₀_and_the_Wannier–Mott_model_in_eV": 2.34, "excess_of_the_least_direct_gap_over_the_band_gap_by_G₀W₀_before_the_exciton_in_eV": 0.04, "binding_energy_of_the_exciton_that_the_optical_gap_counts_in_eV": "0.08 (by the Wannier–Mott model)", "band_gap_by_G₀W₀_before_the_exciton_in_eV": 2.38, "is_found_to_have_a_dark_or_weak_lowest_exciton_with_no_bright_line_within_0.4_eV_(counted_as_no_if_its_brightness_isn't_calculated)": false}, "notes_on_the_results": {"notes": ["Optical gap by G₀W₀, with the Wannier–Mott model in place of the Bethe–Salpeter equation, in the DFT code, from r²SCAN's states on its structure from r²SCAN+rVV10. Spin–orbit coupling, phonons and the ions' screening are left out. G₀W₀'s gap includes the effect of the self-energy's off-diagonal terms.", "Band gap by G₀W₀: 2.38 eV, indirect, from a point near k = (0, 0, 0.14) to a point near k = (0, 0, 0.33). At their nearest, the two edges' k-points lie 0.19 Å⁻¹ apart. The least direct gap is 2.42 eV, at a point near k = (0, 0, 0.32). Here k is in the reciprocal axes of the conventional cell. The band gap includes +0.13 eV from the DFT code's correction for its incomplete basis, and −0.09 eV from the self-energy's off-diagonal terms, which let the bands mix. The exciton's binding energy is calculated without either.", "The exciton is too wide for the equation's k-meshes, so its binding there isn't settled. The Wannier–Mott model stands in, with r²SCAN's masses and an electronic permittivity of 7.99 by perturbation theory. It gives a binding energy of 0.08 eV. The exciton's brightness isn't calculated.", "Optical gap: 2.30 eV, with a numerical error of about 0.26 eV. That error's share from the basis isn't measured for this crystal, but is taken as 40% of G₀W₀'s correction for it, and at least 0.25 eV. The binding energy is taken off the band gap, which lies a little under the least direct one.", "r²SCAN can mix the empty f levels of La with the d levels, which the off-diagonal terms can undo. Any remark on the bands' order is for the states before they mix.", "The compact d and f levels of Cu and La converge very slowly with the basis in GW, so where they form a band edge, the gap rests on the DFT code's correction for that basis, and may be off by a few tenths of an eV.", "The self-energy's off-diagonal terms, which G₀W₀ usually leaves out, are included here. They change its band gap by −0.09 eV, and that figure may be off by an amount that isn't measured for this crystal."], "on_the_method": {"caveats": ["The exciton is too wide for the equation's k-meshes, so its binding there isn't settled. The Wannier–Mott model stands in, with r²SCAN's masses and an electronic permittivity of 7.99 by perturbation theory. It gives a binding energy of 0.08 eV.", "The compact d and f levels of Cu and La converge very slowly with the basis in GW, so where they form a band edge, the gap rests on the DFT code's correction for that basis, and may be off by a few tenths of an eV.", "The self-energy's off-diagonal terms, which G₀W₀ usually leaves out, are included here. They change its band gap by −0.09 eV, and that figure may be off by an amount that isn't measured for this crystal."], "uncertainty_of_the_calculation": {"optical gap": "0.26 eV"}}}, "run_times": {"this_calculation": ["G₀W₀@r²SCAN quasiparticle energies with their ground state (24 atoms, 2 k-points, 1,568 bands, 100 eV screening cutoff): 1.7 min on 4 vCPUs (Intel Xeon).", "G₀W₀@r²SCAN quasiparticle energies with their ground state (24 atoms, 12 k-points, 1,568 bands, 100 eV screening cutoff): 3.6 min on 16 vCPUs (Intel Xeon).", "G₀W₀@r²SCAN quasiparticle energies without the basis correction, with their ground state (24 atoms, 12 k-points, 1,568 bands, 100 eV screening cutoff): 2.5 min on 16 vCPUs (Intel Xeon).", "G₀W₀@r²SCAN quasiparticle energies with the basis correction, with their ground state (24 atoms, 12 k-points, 1,031 bands, 100 eV screening cutoff): 3.3 min on 16 vCPUs (Intel Xeon).", "G₀W₀@r²SCAN quasiparticle energies with the basis correction and off-diagonal terms, with their ground state (24 atoms, 12 k-points, 1,211 bands, 100 eV screening cutoff): 27 min on 16 vCPUs (Intel Xeon).", "r²SCAN+rVV10 single point with band energies (24 atoms, 36 k-points, bands at 1 k-point): 56 s on 4 vCPUs (Intel Xeon).", "r²SCAN single point (24 atoms, 36 k-points): 44 s on 4 vCPUs (AMD EPYC).", "r²SCAN single point (24 atoms, 96 k-points): 24 s on 16 vCPUs (AMD EPYC).", "r²SCAN single point with band energies, 5 runs (24 atoms): from 26 s (36 k-points, bands at 18 k-points) to 40 s (36 k-points, bands at 38 k-points) on 16 vCPUs, summing to 2.7 min.", "r²SCAN DFPT permittivity and Born charges with their ground state (24 atoms, 45 k-points, 288-point k-mesh for the field's response in a reduced basis): 24 min on 16 vCPUs (Intel Xeon).", "BSE@r²SCAN singlet and triplet excitons with their ground state and RPA screening, 4 runs (24 atoms, 11 valence and 7 conduction bands, 492 empty bands in the screening, 50 eV screening cutoff): from 3.5 min (12 k-points) to 11 min (54 k-points) on 16 vCPUs, summing to 25 min.", "Together these used 24 vCPU-hours."]}}